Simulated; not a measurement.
{"property": "binding energies and charge levels of a defect pair", "host": "silicon", "formula": "Si", "space_group": "Fd-3m", "defect": "C on a site of Si next to an interstitial F", "symbol": "C_Si–F_i", "method": "The defects' values and the gaps are calculated by DFT, and not measured. The main ones are the hybrid HSE06's, with r²SCAN's beside them where those were obtained. The program is the DFT code, a plane-wave PAW code, at 420 eV, with one mean-value k-point in each supercell. In every functional the cell is held at r²SCAN's lattice, and the host's sites and the distances between them are r²SCAN's. At each charge r²SCAN relaxed many starts in the small cell (sites, bonds made or broken, spins and random moves), and the best of those in the main cell. HSE06 then relaxed the best few at the charges that might be stable, with further starts where a carrier might settle on one atom. In the main cell the lowest states' energies add r²SCAN's change from that k-point to a 2×2×2 mesh. Charged cells have Kumagai and Oba's correction (Phys. Rev. B 89, 195205), by our own code, with the static permittivity. Band edges are the perfect crystal's in the same functional, a hybrid's from a coarse mesh plus r²SCAN's change to a fine one, and they aren't shifted to the measured gap. As a check of the size, r²SCAN's lowest structures were relaxed again in the large cell. There is no spin–orbit coupling, dispersion term or vibrational energy. Each run's spin is collinear and fixed. Open shells with no net spin were tried only on dangling bonds in a covalent crystal, or where some moments had turned over by themselves. Holes on separate anions were mostly tried only with parallel spins, so their net spin is undecided.", "known_error": "Against 60 measured levels of pairs, most of them in Si and none a deep one in an oxide, this method's HSE06 missed by 0.09 eV on average and by at most 0.42, so close levels or spins may be in the wrong order, and 14 of the 60 came out metastable or at or beyond a band's edge. Against 18 measured binding energies HSE06 missed by 0.21 eV on average and by at most 0.74, nearly always binding too strongly. Other functionals' values weren't checked against measurements. Levels in wide-gap oxides and nitrides are probably less sure, since they move with the share of exact exchange. The large cell moved about 95% of r²SCAN's levels and bindings by 0.09 eV or less, though it tends to move a layered host's further. Searching 61 defects again, with three times the random moves, found a lower state in HSE06 for 5 of them, by 0.2 to 0.5 eV, and at 7 of 183 stable charges.", "definitions": "The two parts are nearest neighbours of their kinds of site, and an interstitial lies beside its partner or on an atom beside it. A binding energy is the separate parts' energy less the pair's, so it's positive where they attract. At a fixed charge the parts share it in the cheapest way that their counted states allow, which may leave a hole (h⁺) or an electron (e⁻) to the crystal. At a given Fermi level each has its own stable charge, and electrons come and go at that level. A neutral defect is the lowest of its neutral state and its charged ones with their carriers given to the crystal, at the band's edge or self-trapped. Each charge has the lowest sites, shape and spin that were found for it, so a level may join states on unlike sites. Levels are thermodynamic. Stable charges, structures and unlabelled values are HSE06's. A level at or just beyond an edge is of a localised state, and may lie inside the real gap, above all where HSE06's is too narrow. Another functional's values are for the same charges, from its own valence band, and may lie outside its own gap. They're left out where no such state was obtained in it, or its lowest isn't counted. A state isn't counted if a carrier has over 30% of its weight spread on the far half of the atoms, so shallow, hydrogen-like levels are missing, and such a donor or acceptor shows as charged across the gap. Nor is one in which the host breaks down at an extreme charge, by joining its anions with more holes than the parts bring or by further atoms leaving their sites, though most that have a milder charge's shape do count, as do most pairs with v_O at +2. Such states weren't searched in full. A state's energy is its cell's less the perfect cell's, with its electrons exchanged at the valence band's top and no reservoir for its atoms. Its nearest atoms are in Å from its middle. An atom's moment is the spin in its share of the cell, which can be a neighbour's dangling bond's. A small v is a vacancy.", "notes_with_values_in_HSE06_unless_they_name_another_method": [], "band_gap_eV": {"HSE06": 1.14, "r2SCAN": 0.77}, "binding_energies": {"at_fixed_charge": [{"reaction": "C_Si(0) + F_i(+1) → C_Si–F_i(+1)", "binding_eV": {"HSE06": 0.42, "r2SCAN": 0.43, "r2SCAN_in_the_large_cell": 0.41}}, {"reaction": "C_Si(0) + F_i(-1) → C_Si–F_i(-1)", "binding_eV": {"HSE06": 0.31, "r2SCAN": 0.33, "r2SCAN_in_the_large_cell": 0.33}}], "by_fermi_level_in_HSE06": [{"fermi_level": "the valence band's top", "reaction": "C_Si(0) + F_i(+1) → C_Si–F_i(+1)", "binding_eV": {"HSE06": 0.42}}, {"fermi_level": "mid-gap", "reaction": "C_Si(0) + F_i(+1) → C_Si–F_i(+1)", "binding_eV": {"HSE06": 0.42}}, {"fermi_level": "the conduction band's bottom", "reaction": "C_Si(0) + F_i(-1) → C_Si–F_i(-1)", "binding_eV": {"HSE06": 0.31}}], "between_neutral_defects_in_HSE06": {"binding_eV": {"HSE06": 0.55}, "with_their_carriers_in_the_crystal": ["F_i(+1)"]}}, "stable_charges_in_HSE06": [1, -1], "charge_transition_levels": [{"transition": "(+1/-1)", "above_valence_band_eV": {"HSE06": 0.86, "r2SCAN": 0.6, "r2SCAN_in_the_large_cell": 0.6}, "below_conduction_band_in_HSE06_eV": 0.28}], "levels_of_metastable_charges_between": [{"transition": "(+1/0)", "above_valence_band_eV": {"HSE06": 1.01, "r2SCAN": 0.69}, "below_conduction_band_in_HSE06_eV": 0.13}, {"transition": "(0/-1)", "above_valence_band_eV": {"HSE06": 0.71, "r2SCAN": 0.51}, "below_conduction_band_in_HSE06_eV": 0.43}], "parts_alone": {"C_Si": {"stable_charges_in_HSE06": [0], "charge_transition_levels": []}, "F_i": {"stable_charges_in_HSE06": [1, -1], "charge_transition_levels": [{"transition": "(+1/-1)", "above_valence_band_eV": {"HSE06": 0.8, "r2SCAN": 0.55, "r2SCAN_in_the_large_cell": 0.56}, "below_conduction_band_in_HSE06_eV": 0.34}]}}, "states": [{"method": "HSE06, with r²SCAN's change to the finer mesh in its energy", "charge": 1, "stable_for_fermi_levels_eV": [0.0, 0.86], "net_spin_μB": 0, "structure": "One F lies between the sites, with 2 Si at 1.73 to 1.80 Å. One C lies on a 4-fold site of Si, with 4 Si at 1.93 to 2.03 Å. Those two atoms are 2.75 Å apart. Of the host's other atoms, these have drawn apart: Si–Si from 2.36 to 3.49 Å.", "energy_eV": {"HSE06": -421.068}, "of_which_Kumagai_Oba_correction_eV": 0.1, "nearest_atoms": ["F 0.97 0.14 -0.97", "C -0.97 -0.14 0.97", "Si 0.00 1.21 -0.01", "Si 2.15 -0.53 -2.15", "Si -2.13 0.99 2.13", "Si 0.26 -1.33 2.06", "Si -2.06 -1.33 -0.27", "Si 3.32 -1.67 -0.50", "Si 0.50 -1.67 -3.32", "Si 1.76 2.51 0.97", "Si -0.97 2.51 -1.76"]}, {"method": "HSE06, with r²SCAN's change to the finer mesh in its energy", "charge": 0, "stable_for_fermi_levels_eV": null, "net_spin_μB": 1, "structure": "One F lies between the sites, with 2 Si at 1.73 to 1.86 Å. One C lies on a 4-fold site of Si, with 4 Si at 1.95 to 2.00 Å. Those two atoms are 2.74 Å apart. Of the host's other atoms, these have drawn apart: Si–Si from 2.36 to 3.56 Å. Its largest moments, in μB, are 0.23 on Si.", "energy_eV": {"HSE06": -420.056}, "of_which_Kumagai_Oba_correction_eV": 0}, {"method": "HSE06, with r²SCAN's change to the finer mesh in its energy", "charge": -1, "stable_for_fermi_levels_eV": [0.86, 1.14], "net_spin_μB": 0, "structure": "One C lies on a 4-fold site of Si, with 4 Si at 1.97 to 2.06 Å and 1 F at 2.46 Å. One F lies between the sites, with 2 Si at 1.88 to 2.01 Å. Those two atoms are 2.46 Å apart.", "energy_eV": {"HSE06": -419.343}, "of_which_Kumagai_Oba_correction_eV": 0.105, "nearest_atoms": ["C 1.23 -0.02 0.02", "F -1.23 0.02 -0.02", "Si -0.11 1.08 -1.08", "Si 2.33 1.14 1.17", "Si 2.33 -1.17 -1.14", "Si -0.07 -1.14 1.14", "Si -2.93 -1.40 -1.38", "Si -2.93 1.38 1.40", "Si -1.52 -0.01 -2.72", "Si -1.52 2.72 0.01", "Si -1.52 -2.71 0.01", "Si -1.52 -0.01 2.72", "Si -4.27 -0.01 0.01"], "next_state_found": {"method": "HSE06, with r²SCAN's change to the finer mesh in its energy", "higher_by_eV": {"HSE06": 0.15}, "net_spin_μB": 0, "structure": "One F lies between the sites, with 10 Si at 2.33 to 2.83 Å. One C lies on a 4-fold site of Si, with 4 Si at 2.00 to 2.02 Å. Those two atoms are 4.58 Å apart."}}], "search": {"charges_tried": [-3, -2, -1, 0, 1, 2, 3], "r2SCAN_relaxations_in_the_small_cell": 335, "r2SCAN_relaxations_in_the_main_cell": 20, "HSE06_relaxations": 8}, "host_crystal": {"lattice": "relaxed in r²SCAN", "primitive_cell_Å": ["0.0000 2.7221 -2.7221", "-2.7221 -2.7221 0.0000", "0.0000 2.7221 2.7221"], "atoms_Å": ["Si -2.0415 0.6805 -2.0416", "Si -0.6805 2.0416 2.0416"], "static_permittivity_in_r2SCAN_xx_yy_zz": [11.7, 11.7, 11.7], "supercells": {"small": {"atoms": 64, "nearest_image_Å": 10.9}, "main": {"atoms": 216, "nearest_image_Å": 16.3, "matrix": [[-3, -6, -3], [-3, 0, 3], [-3, 0, -3]], "k_point": [0.23, -0.23, -0.25]}, "large": {"atoms": 512, "nearest_image_Å": 21.8}}}, "run_times": ["search of many r²SCAN relaxations, four at a time, in the small cell, 10 runs (64 to 65 atoms): 390 to 952 s each on 16 vCPUs (AMD EPYC).", "r²SCAN relaxation, in the main cell, 21 runs: 70 to 446 s each on 8 vCPUs (AMD EPYC, Intel Xeon).", "HSE06 band edges, in the primitive cell (2 atoms): 7 s on 32 vCPUs (AMD EPYC).", "r²SCAN band edges, in the primitive cell, 2 runs (2 atoms): 6 to 14 s each on 32 vCPUs (AMD EPYC).", "HSE06 relaxation, in the main cell, 9 runs: 7 to 18 s each on one H100.", "r²SCAN single point, in the main cell on 2×2×2 k-points, 12 runs: 87 to 385 s each on 16 vCPUs (AMD EPYC).", "r²SCAN single point, in the main cell, 5 runs: 60 to 152 s each on 8 vCPUs (AMD EPYC).", "r²SCAN relaxation, in the large cell: 113 s on 32 vCPUs (AMD EPYC).", "r²SCAN relaxation, in the large cell, 2 runs: 10 to 12 s each on one H100."]}